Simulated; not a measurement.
{"formula": "Pd7Pt3", "space_group": "C2/m", "property": "relaxed structure and formation energy", "method": {"name": "r²SCAN", "program": "dft", "known_error": "On alloys and other crystals with few anions or none in our tests, it missed measured formation enthalpies by 0.05 eV per atom and volumes by 1.5% on average. Its competing phases and elements may have used any of our builds. Put on one zero, their energies agreed within 0.13 meV per atom in nine of ten, but about one magnetic run in fifty ended in another state."}, "notes": ["A learned potential took the relaxation's first steps, and DFT finished it. No distortion of lower symmetry was looked for, except any that an order of spins or orbitals brings, so the crystal may be unstable against one.", "The values with spin–orbit coupling rest on a further run, with no atom moved and the spins started along c. All the others leave it out.", "The hull is built from a list of measured and predicted phases of these elements, in the same method. Most of those were relaxed by a learned potential and then loosely by DFT, which in a few left the potential's cell as it was.", "In our tests the cohesive energies of 22 transition metals missed by 0.4 eV per atom on average, and a compound carries its elements' errors in proportion.", "The states at the Fermi level are averaged over about 0.1 eV.", "A label such as Pd1 counts that element's sites, in the structure's order.", "The formation energy is relative to fcc Pd (ferromagnetic in r²SCAN, unlike the real metal; the moments lower that metal by about 10 meV per Pd atom) and fcc Pt.", "The magnetic orders were compared without spin–orbit coupling, which is strong on Pt, and can change which is lowest."], "caution": "Some of these results are doubtful; see the notes after them.", "structure": {"cell": {"a": 14.141, "b": 3.906, "c": 5.552, "beta": 101.36}, "sites": [["Pd", "2a", 0, 0, 0], ["Pd", "4i", 0.1997, 0, 0.5994], ["Pd", "4i", 0.3995, 0, 0.7009], ["Pd", "4i", 0.4004, 0, 0.2014], ["Pt", "2c", 0, 0, 0.5], ["Pt", "4i", 0.1999, 0, 0.0982]], "relaxed_in": "r²SCAN", "before_relaxation": {"source": "a calculated one from the Alexandria database", "space_group": "C2/m", "cell": {"a": 14.27, "b": 3.934, "c": 5.607, "beta": 101.33}, "sites": [["Pd", "2a", 0, 0, 0], ["Pd", "4i", 0.1998, 0, 0.5993], ["Pd", "4i", 0.3992, 0, 0.7016], ["Pd", "4i", 0.4006, 0, 0.2025], ["Pt", "2c", 0, 0, 0.5], ["Pt", "4i", 0.1999, 0, 0.0974]]}}, "values": {"formation_energy_eV_per_atom": -0.022, "energy_above_hull_meV_per_atom": 7, "cohesive_energy_eV_per_atom": 4.6, "band_gap_eV": 0.0, "states_at_fermi_level_per_eV_per_atom": 1.47, "unenhanced_sommerfeld_coefficient_mJ_per_K2_per_mol_of_atoms": 3.46, "density_g_per_cm3": 14.7, "volume_Å3_per_atom": 15.03, "magnetic_order": "ferromagnetic", "kind_of_order_is_decided_in_this_method": true, "net_moment_μB_per_formula_unit": 3.64, "formation_energy_with_spin_orbit_eV_per_atom": -0.029, "band_gap_with_spin_orbit_eV": 0.0, "states_at_fermi_level_with_spin_orbit_per_eV_per_atom": 1.6, "dimensions_of_bonding": 3, "is_polar": false, "nearest_neighbours_Å": {"Pd–Pd": 2.76, "Pd–Pt": 2.76, "Pt–Pt": 2.76}, "neighbours": {"Pd1": "8 Pd at 2.77 Å and 4 Pt (2 at 2.77 and 2 at 2.78 Å) [cuboctahedron]", "Pd2": "7 Pd (2 at 2.76 and 5 at 2.77 Å) and 5 Pt (2 at 2.77 and 3 at 2.78 Å) [cuboctahedron]", "Pd3": "8 Pd (2 at 2.76, 3 at 2.77 and 3 at 2.78 Å) and 4 Pt (2 at 2.77 and 2 at 2.78 Å) [cuboctahedron]", "Pd4": "5 Pt (2 at 2.76, 2 at 2.77 and 1 at 2.78 Å) and 7 Pd (4 at 2.77 and 3 at 2.78 Å) [cuboctahedron]", "Pt1": "12 Pd (4 at 2.76, 2 at 2.77 and 6 at 2.78 Å) [cuboctahedron]", "Pt2": "2 Pt at 2.76 Å and 10 Pd (6 at 2.77 and 4 at 2.78 Å) [cuboctahedron]"}, "lowest_mixture_of_other_formulas": [{"formula": "Pd3Pt", "space_group": "Cmmm", "share_of_atoms": 0.6, "formation_energy_eV_per_atom": -0.026, "structure_is_by_analogy": true}, {"formula": "Pd5Pt3", "space_group": "R-3m", "share_of_atoms": 0.4, "formation_energy_eV_per_atom": -0.035, "structure_is_from": "Alexandria"}], "energy_above_that_mixture_meV_per_atom": 7}, "notes_on_the_results": {"notes": ["Another structure of this formula, one from Alexandria in space group Amm2, lies 3 meV per atom above the crystal, which counts as a tie, and has nearly the same volume.", "DFT often gives a metal weak moments that the real one lacks, so this one's may not be real.", "Spin–orbit coupling takes its largest spin moment from 0.41 to 0.21 μB."]}, "run_times": {"relaxation_and_ground_state": ["The learned potential PET-MAD, first guess at the structure, which DFT may not use (10 atoms): 10 s on 4 vCPUs (AMD EPYC).", "r²SCAN single point, 2 runs (10 atoms): 18 s (72 k-points, spin-polarised) and 19 s (315 k-points, light settings) on 4 vCPUs (AMD EPYC).", "r²SCAN single point, 14 runs (10 atoms): from 11 s (315 k-points, spin-polarised, light settings) to 19 s (648 k-points, spin-polarised) on 16 vCPUs (AMD EPYC), summing to 3.4 min.", "r²SCAN relaxation, 2 runs (10 atoms, 5 steps): 25 s (280 k-points, spin-polarised) and 31 s (648 k-points) on 16 vCPUs (AMD EPYC).", "r²SCAN single point with band energies (10 atoms, 648 k-points, bands at 431 k-points, spin-polarised): 41 s on 16 vCPUs (AMD EPYC).", "r²SCAN single point with density of states (10 atoms, 144 k-points, 1,152-point k-mesh for the density of states, spin-polarised): 23 s on 16 vCPUs (AMD EPYC).", "r²SCAN+SOC single point with density of states (10 atoms, 144 k-points, 1,152-point k-mesh for the density of states): 74 s on 16 vCPUs (AMD EPYC).", "Together these used 1.8 vCPU-hours."]}}